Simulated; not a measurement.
{"formula": "KNa3Cd4F12", "space_group": "Im-3", "property": "orbital make-up of the electronic states", "method": {"name": "r²SCAN, with Löwdin's projections of the states", "program": "our DFT code", "known_error": "In our tests on 61 crystals, our DFT code and VASP agreed within 0.05 eV on a centre and 1 point on a share nine times in ten, but another choice of orbitals often changes a share by 10 to 60% of itself, and typically moves a centre by 0.1 eV, or by 0.3 for an early metal's d and 0.7 for a metal's p."}, "notes": ["Our DFT code projects the states on free atoms' orbitals, made orthogonal by Löwdin's method, and our own script averages over energy, so counts and shares are approximate.", "A shell's centre is the mean energy of the middle 80% of its filled states, over all its element's atoms, and its marks are the means around their 10% and 90% points. Its count includes its share of the bonds, so a formally empty shell has one too.", "What a shell has below the lowest energy that is counted, as in the 2s bands of N, O and F, is left out, so its count can be short.", "In our tests against measurement (in arXiv:1505.05245 and arXiv:2007.11150), r²SCAN put the d states of Zn and Cd 1.6 to 3.2 eV too high.", "Energies are from the valence-band top, and states are counted down to −12 eV, or −17 for K 3p and Cd 4d. A shell may have gaps between its marks, so its centre is a mean and needn't be a level. Weight in a distant band can pull a mark far out, and the centre too.", "The shares of the highest filled and the lowest empty state are means over any states that are degenerate with them. Those within 0.3 eV can differ, since a flatter band nearby can outweigh that state.", "The remaining notes are on the crystal's structure and ground state.", "The gap of a halide in r²SCAN is typically 25 to 35% too narrow, by our tests."], "caution": "Some of these results are doubtful; see the notes after them.", "structure": {"cell": {"a": 8.39}, "sites": [["K", "2a", 0, 0, 0], ["Na", "6b", 0, 0.5, 0.5], ["Cd", "8c", 0.25, 0.25, 0.25], ["F", "24g", 0, 0.1821, 0.3042]], "relaxed_in": "r²SCAN", "starting_structure": "a calculated one from the Alexandria database"}, "values": {"filled_shells": {"K 3p": {"electrons_per_atom": 6.0, "centre_eV": -10.63, "lower_mark_eV": -10.7, "upper_mark_eV": -10.6}, "Cd 4d": {"electrons_per_atom": 9.9, "centre_eV": -4.99, "lower_mark_eV": -5.8, "upper_mark_eV": -2.4}, "F 2p": {"electrons_per_atom": 5.8, "centre_eV": -1.89, "lower_mark_eV": -4.1, "upper_mark_eV": -0.9}}, "shares_within_0.3_eV_of_the_valence_band_top_percent": {"F 2p": 74, "Cd 4d": 25, "the rest": 1}, "shares_within_0.3_eV_of_the_conduction_band_bottom_percent": {"F 2p": 4, "the rest": 96}, "shares_of_the_highest_filled_state_percent": {"F 2p": 74, "Cd 4d": 25}, "shares_of_the_lowest_empty_state_percent": {"F 2p": 2, "the rest": 98}}, "ground_state": {"method": "r²SCAN", "program": "our DFT code", "energy_above_hull_meV_per_atom": 28, "magnetic_order": "none"}, "notes_on_the_results": {"notes": ["The highest energy at which K 3p holds most of the states is −10.61 eV, and the next band begins 4.50 eV above that.", "The rest of the states lies in shells that aren't named, such as most elements' outer s, or in no orbital, as between the atoms. At the conduction-band bottom it is so large that the named shells are a poor description. Most metals' empty p shells aren't projected on, so their neighbours' counts and shares take in part of that weight."]}, "run_times": {"this_property": ["Our DFT code, r²SCAN single point with density of states (20 atoms, 5×5×5 k-mesh, 10×10×10 k-mesh for the density of states): 13 s on 16 vCPUs (Intel Xeon)."]}}